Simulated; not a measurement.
{"subject": "A step of wet etching: the Si–O bond of Si(OSiH₃)(CH₃)₂–OSiH₃, attacked in water by HF with H₃PO₄, with 3 further water molecules", "context": "The cluster is a free molecule that stands for one site of a low-k organosilicate, with no lattice to hold it. The etchant is met in hot phosphoric acid with a fluoride. Clusters and etchants are crossed systematically, so this needn't be a workable etch, and one step's rate isn't a film's etch rate.", "cluster_smiles": "C[Si:1](C)(O[SiH3])[O:2][SiH3]", "etchant_smiles": "[FH:3].OP(O)(O)=O", "numbered_atoms": "1 is the centre, 2 leaves it, and 3 or an atom like it attacks. Protons on N, O, S and halogens are free to move, so the names are of the starting forms.", "total_charge": 0, "method": {"search": "A learned potential (OrbMol-v2), with a correction for the solvent that we fitted to DFT, searched at random for the complexes, intermediates and saddles, with protons passing directly or by way of the other molecules. It kept only paths on which the named etchant breaks the named bond, though a water may bind the centre too, and which leave the cluster's other bonds whole. So an attack by another of the molecules, on another bond or on a capping group may be faster. Most of that search ran on a quicker network that we taught to copy the potential, which then refined the lowest. All structures are closed shells, so no path by way of radicals, or of the solid's own electrons and holes, was searched.", "structures_and_vibrations": "B3LYP-D4 in PySCF, in a C-PCM continuum of water with SMD's radii (but at least 2 Å for metals), then converged the lowest candidates, followed each saddle downhill to both its ends by relaxations in short steps, and gave the vibrations, by differences of its forces. Its basis is def2-SVP on H to F, and def2-TZVP on heavier atoms without the main groups' f functions, with diffuse functions on N, chalcogens and halogens. Every structure, vibration and energy here is from DFT or beyond. ", "energies": "Final energies are single points by PySCF, in the def2-TZVPD basis with density fitting, in SMD's continuum of water at 25 °C, with SMD18's radii for Br and I and at least 2 Å for each metal. Elements past Kr have def2's scalar-relativistic core potentials, and there is no other relativity, no spin–orbit coupling and no counterpoise correction. The second continuum is C-PCM, with 1.2 times the van der Waals radii (1.32 Å for H, and at least 2.4 Å for metals) and no surface tensions. The values in a vacuum are on the same structures. There most ions with two or more negative charges don't bind their last electrons, which only the basis holds in. CCSD(T) is a composite estimate of its basis limit in a vacuum, with ωB97M-V's solvation energy added: Hartree–Fock in quadruple zeta, MP2's correlation extrapolated from triple and quadruple zeta (both by PySCF), and Psi4's DLPNO-CCSD(T) less its local MP2 in triple zeta, with its normal cut-offs, but for a tight one on pairs and looser ones on triples. The bases are jun-cc-pV(n+d)Z for H, B to F and Al to Cl, cc-pwCVnZ for the d block, and aug-cc-pwCVnZ less its highest diffuse shell for the heavier p block, with core potentials from Cu on. The d block's outer cores and the heavier p block's d shells are correlated, and other cores are frozen. On 14 small reactions of ours, the local approximation was 0.014 eV (0.6% of their mean size) from canonical CCSD(T) on average, and at most 0.04 eV (3%), and bound every complex a little too weakly.", "charges_and_bond_orders": "Charges, Wiberg's bond orders (both in intrinsic atomic orbitals) and frontier levels are ωB97M-V's in SMD. Atoms are numbered by their lines in that point's own structure, and angles are in degrees.", "free_energies": "A free energy adds to each method's energy the zero-point and thermal terms of a rigid rotor and harmonic oscillator, with Grimme's free-rotor entropy for soft modes, at 1 mol/L. Each state is the lowest arrangement that was found for it, with no symmetry number or entropy of conformers, so values are for one bond. Changes of conformer and of hydrogen bonds, the moves of protons away from an intermediate's centre or within the reactants' and products' complexes, and a metal's uptake of water are all taken to be fast.", "barriers_and_rates": "The barrier is the largest rise in free energy along the path, from the separate reactants, their complex, or any intermediate that is reached before that rise's top. B3LYP-D4, with estimated thermal terms, judges which minima off the path are so reached. But where such a minimum seemed deep enough to raise the barrier, and its way in lay within about 30 kJ/mol of that top, ωB97M-V at 25 °C settles it for all methods. Every method's barrier is along the path that is lowest by ωB97M-V, which needn't be its own lowest. Rates are Eyring's, with no tunnelling or recrossing. The continuum is that of pure water at 25 °C at every temperature, which is a rough stand-in for a hot or concentrated bath, and its own entropy is counted in the energy. Bringing molecules together costs a gas's entropy here, so a barrier from the separate reactants probably grows too fast with temperature, by roughly 15 kJ/mol in 100 K, and these rates give no reliable activation energy."}, "known_errors": "These calculations missed their check against measurements, in every method. On 31 measured rates of molecules in water, ωB97M-V's barriers are 13 kJ/mol (17%) off on average, which is over a hundredfold in rate. It orders 49 of 53 clearly different pairs of molecules' rates rightly, but its differences are about as far off as the measured ones are large. Against 19 etch rates of Si, Ge and their compounds, each taken as one site's barrier, it's 27 kJ/mol (30%) off, and orders only 16 of 21 clear pairs rightly, so it doesn't predict selectivities. Its 22 activation energies are 30 kJ/mol (51%) too low on average. No molecule tested an oxidation, fluoride's attack on Si, or any bond of Si or Ge but Si–O, and nothing tested HfO₂, ZrO₂, a low-k film or any III–V compound but AlN. For Si–O bonds, ωB97M-V's barriers are 13 kJ/mol (19%) too high on average for four methylsiloxanes with H₃O⁺ and OH⁻, but 30 (30%) too low against six etch rates of silica. In our own tests, three new searches in place of the one, with an earlier and less thorough way of following them up, moved 102 barriers by 4 kJ/mol (6%) on average, 13 of them by over 10, and by at most 26. Converging and vibrating the structures again in a triple-zeta basis on every atom moved 21 smaller cases' barriers by 1.2 kJ/mol (1.4%) on average, and by at most 4. The forces leave out the grid's response. Adding it, on a finer grid, moved 34 structures' free energies by 0.3 kJ/mol on average (0.4% of a typical barrier), and by at most 3.", "separate_reactants": {"about": "The zero of every level is the cluster alone at 1 mol/L, and the etchant together with its waters at 1 mol/L, each in the continuum. That leaves out the coming together of HF and H₃PO₄ from a dilute bath, whose free energy is +3 kJ/mol by ωB97M-V at 1 mol/L, from three waters round each.", "cluster": {"centre": "Si2", "centre's_charge": 1.73, "centre's_neighbours": [{"atoms": "Si2–O6", "group": "O(Si), which leaves", "length_ang": 1.654, "bond_order": 0.71, "charge": -1.01, "hydrogen_bonds_accepted": 0}, {"atoms": "Si2–C1", "group": "CH₃", "length_ang": 1.85, "bond_order": 0.82, "charge": -0.93, "angle_from_the_leaving_atom": 108}, {"atoms": "Si2–C3", "group": "CH₃", "length_ang": 1.85, "bond_order": 0.82, "charge": -0.93, "angle_from_the_leaving_atom": 110}, {"atoms": "Si2–O4", "group": "O(Si)", "length_ang": 1.654, "bond_order": 0.71, "charge": -1.01, "hydrogen_bonds_accepted": 0, "angle_from_the_leaving_atom": 107}], "highest_filled_eV": -10.277, "lowest_empty_eV": 0.916}, "etchant_with_its_waters": {"molecules": "H₃PO₄ + HF + 3 H₂O", "highest_filled_eV": -11.449}}, "mechanism": "associative: the centre takes a new group, and the bond breaks afterwards", "lowest_path_found": [{"point": "the reactants' complex", "molecules": "Si₃C₂H₁₂O₂ + H₃PO₄ + HF + 3 H₂O", "free_energy_at_25_C_kJ_per_mol": {"ωB97M-V": 31.4, "PBE0-D3(BJ)": 26.8, "r²SCAN-D4": 27.3, "LC-ωPBE-D3(BJ)": 29.0, "ωB97M-V in C-PCM": 37.7}, "energy_without_thermal_terms_by_ωB97M-V_kJ_per_mol": -37.1, "centre": "Si2", "centre's_charge": 1.71, "centre's_neighbours": [{"atoms": "Si2–O6", "group": "O(Si), which leaves", "length_ang": 1.678, "bond_order": 0.67, "charge": -0.99, "hydrogen_bonds_accepted": 1}, {"atoms": "Si2–C1", "group": "CH₃", "length_ang": 1.844, "bond_order": 0.84, "charge": -0.92, "angle_from_the_leaving_atom": 109}, {"atoms": "Si2–C3", "group": "CH₃", "length_ang": 1.849, "bond_order": 0.83, "charge": -0.93, "angle_from_the_leaving_atom": 109}, {"atoms": "Si2–O4", "group": "O(Si)", "length_ang": 1.656, "bond_order": 0.72, "charge": -0.99, "hydrogen_bonds_accepted": 1, "angle_from_the_leaving_atom": 104}]}, {"point": "saddle 1", "what": "Between the two ends of its descents, Si2–F8 forms and H38 moves from F8 to O16.", "unstable_mode_per_cm": "121i", "that_mode_mostly_changes": ["Si2–F8", "F8–H38"], "free_energy_at_25_C_kJ_per_mol": {"ωB97M-V": 83.8, "PBE0-D3(BJ)": 88.3, "r²SCAN-D4": 82.4, "LC-ωPBE-D3(BJ)": 83.6, "ωB97M-V in C-PCM": 93.8}, "energy_without_thermal_terms_by_ωB97M-V_kJ_per_mol": 13.1, "centre": "Si2", "centre's_charge": 1.66, "centre's_neighbours": [{"atoms": "Si2–O6", "group": "O(Si), which leaves", "length_ang": 1.761, "bond_order": 0.56, "charge": -0.99, "hydrogen_bonds_accepted": 1}, {"atoms": "Si2–C1", "group": "CH₃", "length_ang": 1.862, "bond_order": 0.84, "charge": -0.89, "angle_from_the_leaving_atom": 97}, {"atoms": "Si2–C3", "group": "CH₃", "length_ang": 1.861, "bond_order": 0.84, "charge": -0.9, "angle_from_the_leaving_atom": 99}, {"atoms": "Si2–O4", "group": "O(Si)", "length_ang": 1.697, "bond_order": 0.66, "charge": -0.97, "hydrogen_bonds_accepted": 1, "angle_from_the_leaving_atom": 93}, {"atoms": "Si2–F8", "group": "F", "length_ang": 2.153, "bond_order": 0.22, "charge": -0.63, "hydrogen_bonds_accepted": 1, "angle_from_the_leaving_atom": 173}], "other_changing_bonds": [{"atoms": "F8–H38", "length_ang": 1.352, "bond_order": 0.24}, {"atoms": "O16–H38", "length_ang": 1.062, "bond_order": 0.59}], "other_imaginary_modes_counted_as_real_per_cm": ["12i"]}, {"point": "intermediate 1", "what": "an adduct", "molecules": "Si₃C₂H₁₂O₂F⁻ + H₃PO₄ + H₃O⁺ + 2 H₂O", "free_energy_at_25_C_kJ_per_mol": {"ωB97M-V": 82.4, "PBE0-D3(BJ)": 84.4, "r²SCAN-D4": 77.2, "LC-ωPBE-D3(BJ)": 81.8, "ωB97M-V in C-PCM": 92.4}, "energy_without_thermal_terms_by_ωB97M-V_kJ_per_mol": 6.6, "centre": "Si2", "centre's_charge": 1.66, "centre's_neighbours": [{"atoms": "Si2–O6", "group": "O(Si), which leaves", "length_ang": 1.857, "bond_order": 0.46, "charge": -0.98, "hydrogen_bonds_accepted": 1}, {"atoms": "Si2–C1", "group": "CH₃", "length_ang": 1.871, "bond_order": 0.82, "charge": -0.9, "angle_from_the_leaving_atom": 93}, {"atoms": "Si2–C3", "group": "CH₃", "length_ang": 1.872, "bond_order": 0.82, "charge": -0.9, "angle_from_the_leaving_atom": 94}, {"atoms": "Si2–O4", "group": "O(Si)", "length_ang": 1.724, "bond_order": 0.63, "charge": -0.96, "hydrogen_bonds_accepted": 1, "angle_from_the_leaving_atom": 87}, {"atoms": "Si2–F8", "group": "F", "length_ang": 1.84, "bond_order": 0.39, "charge": -0.63, "hydrogen_bonds_accepted": 1, "angle_from_the_leaving_atom": 172}]}, {"point": "saddle 2", "what": "Between the two ends of its descents, Si2–O6 breaks and H30 moves from O9 to O6.", "unstable_mode_per_cm": "439i", "that_mode_mostly_changes": ["O6–H30", "O9–H30"], "free_energy_at_25_C_kJ_per_mol": {"ωB97M-V": 79.4, "PBE0-D3(BJ)": 80.0, "r²SCAN-D4": 72.4, "LC-ωPBE-D3(BJ)": 77.9, "ωB97M-V in C-PCM": 89.9}, "energy_without_thermal_terms_by_ωB97M-V_kJ_per_mol": 8.6, "note": "By ωB97M-V, with the thermal terms, it lies under a neighbouring minimum, and so is no barrier from that side.", "centre": "Si2", "centre's_charge": 1.66, "centre's_neighbours": [{"atoms": "Si2–O6", "group": "O(Si), which leaves", "length_ang": 1.915, "bond_order": 0.41, "charge": -0.94, "hydrogen_bonds_accepted": 1}, {"atoms": "Si2–C1", "group": "CH₃", "length_ang": 1.868, "bond_order": 0.83, "charge": -0.9, "angle_from_the_leaving_atom": 91}, {"atoms": "Si2–C3", "group": "CH₃", "length_ang": 1.869, "bond_order": 0.82, "charge": -0.9, "angle_from_the_leaving_atom": 92}, {"atoms": "Si2–O4", "group": "O(Si)", "length_ang": 1.716, "bond_order": 0.64, "charge": -0.97, "hydrogen_bonds_accepted": 1, "angle_from_the_leaving_atom": 86}, {"atoms": "Si2–F8", "group": "F", "length_ang": 1.809, "bond_order": 0.41, "charge": -0.62, "hydrogen_bonds_accepted": 1, "angle_from_the_leaving_atom": 173}], "other_changing_bonds": [{"atoms": "O6–H30", "length_ang": 1.286, "bond_order": 0.34}, {"atoms": "O9–H30", "length_ang": 1.137, "bond_order": 0.49}]}, {"point": "the products' complex", "molecules": "Si₂C₂H₉OF + H₃PO₄ + SiH₄O + 3 H₂O", "free_energy_at_25_C_kJ_per_mol": {"ωB97M-V": 12.8, "PBE0-D3(BJ)": 13.0, "r²SCAN-D4": 10.0, "LC-ωPBE-D3(BJ)": 14.3, "ωB97M-V in C-PCM": 19.6}, "energy_without_thermal_terms_by_ωB97M-V_kJ_per_mol": -51.9, "centre": "Si2", "centre's_charge": 1.76, "centre's_neighbours": [{"atoms": "Si2–O6", "group": "OH(Si), which leaves", "length_ang": 3.991, "bond_order": 0, "charge": -0.89, "hydrogen_bonds_accepted": 1}, {"atoms": "Si2–C1", "group": "CH₃", "length_ang": 1.84, "bond_order": 0.84, "charge": -0.92}, {"atoms": "Si2–C3", "group": "CH₃", "length_ang": 1.843, "bond_order": 0.84, "charge": -0.93}, {"atoms": "Si2–O4", "group": "O(Si)", "length_ang": 1.663, "bond_order": 0.7, "charge": -0.98, "hydrogen_bonds_accepted": 1}, {"atoms": "Si2–F8", "group": "F", "length_ang": 1.632, "bond_order": 0.62, "charge": -0.57, "hydrogen_bonds_accepted": 0}]}], "barrier": {"at_25_C_kJ_per_mol": {"ωB97M-V": 83.8, "PBE0-D3(BJ)": 88.3, "r²SCAN-D4": 82.4, "LC-ωPBE-D3(BJ)": 83.6, "ωB97M-V in C-PCM": 93.8}, "range_over_the_methods_kJ_per_mol": 11.4, "that_range_as_percent_of_ωB97M-V's_barrier": 14, "by_ωB97M-V_it_runs": "from the separate reactants to saddle 1", "its_parts_by_ωB97M-V_kJ_per_mol": {"energy_in_a_vacuum": -22.3, "the_continuum": 35.4, "zero_point_energy": 10.7, "thermal_enthalpy": -2.1, "minus_T_times_entropy": 62.0}, "the_same_rise_by_the_structures'_B3LYP-D4_kJ_per_mol": 90.6}, "rates": [{"celsius": 25, "barrier_by_ωB97M-V_kJ_per_mol": 83.8, "log10_of_the_rate_per_second_with_1_mol_per_L_of_etchant_with_its_parts_together": {"ωB97M-V": -1.9, "PBE0-D3(BJ)": -2.7, "r²SCAN-D4": -1.6, "LC-ωPBE-D3(BJ)": -1.9, "ωB97M-V in C-PCM": -3.6}}, {"celsius": 80, "barrier_by_ωB97M-V_kJ_per_mol": 95.3, "log10_of_the_rate_per_second_with_1_mol_per_L_of_etchant_with_its_parts_together": {"ωB97M-V": -1.2, "PBE0-D3(BJ)": -1.9, "r²SCAN-D4": -1.0, "LC-ωPBE-D3(BJ)": -1.2, "ωB97M-V in C-PCM": -2.7}}, {"celsius": 160, "barrier_by_ωB97M-V_kJ_per_mol": 112.0, "log10_of_the_rate_per_second_with_1_mol_per_L_of_etchant_with_its_parts_together": {"ωB97M-V": -0.6, "PBE0-D3(BJ)": -1.1, "r²SCAN-D4": -0.4, "LC-ωPBE-D3(BJ)": -0.5, "ωB97M-V in C-PCM": -1.8}}], "another_path": {"mechanism": "direct: no adduct of the new group was found to lie on the path", "points": ["the reactants' complex", {"point": "saddle 3", "what": "Between the two ends of its descents, Si2–F8 forms, Si2–O6 breaks, H30 moves from O14 to O9, H31 moves from O11 to O15, H33 moves from F8 to O14 and H35 moves from O15 to O6.", "unstable_mode_per_cm": "489i", "that_mode_mostly_changes": ["O11–H31", "O15–H31"], "free_energy_at_25_C_kJ_per_mol": {"ωB97M-V": 90.8, "PBE0-D3(BJ)": 91.1, "r²SCAN-D4": 82.2, "LC-ωPBE-D3(BJ)": 86.9, "ωB97M-V in C-PCM": 110.3}, "energy_without_thermal_terms_by_ωB97M-V_kJ_per_mol": 33.4, "centre": "Si2", "centre's_charge": 1.66, "centre's_neighbours": [{"atoms": "Si2–O6", "group": "O(Si), which leaves", "length_ang": 1.811, "bond_order": 0.49, "charge": -0.99, "hydrogen_bonds_accepted": 1}, {"atoms": "Si2–C1", "group": "CH₃", "length_ang": 1.87, "bond_order": 0.83, "charge": -0.89, "angle_from_the_leaving_atom": 93}, {"atoms": "Si2–C3", "group": "CH₃", "length_ang": 1.866, "bond_order": 0.83, "charge": -0.9, "angle_from_the_leaving_atom": 97}, {"atoms": "Si2–O4", "group": "O(Si)", "length_ang": 1.708, "bond_order": 0.65, "charge": -0.97, "hydrogen_bonds_accepted": 1, "angle_from_the_leaving_atom": 89}, {"atoms": "Si2–F8", "group": "F", "length_ang": 1.946, "bond_order": 0.32, "charge": -0.59, "hydrogen_bonds_accepted": 2, "angle_from_the_leaving_atom": 171}], "other_changing_bonds": [{"atoms": "F8–H33", "length_ang": 1.471, "bond_order": 0.17}, {"atoms": "O9–H30", "length_ang": 1.363, "bond_order": 0.28}, {"atoms": "O11–H31", "length_ang": 1.234, "bond_order": 0.39}, {"atoms": "O14–H30", "length_ang": 1.089, "bond_order": 0.54}, {"atoms": "O14–H33", "length_ang": 1.025, "bond_order": 0.65}, {"atoms": "O15–H31", "length_ang": 1.178, "bond_order": 0.44}]}, "the products' complex"], "barrier_at_25_C_kJ_per_mol": {"ωB97M-V": 90.8, "PBE0-D3(BJ)": 91.1, "r²SCAN-D4": 82.2, "LC-ωPBE-D3(BJ)": 86.9, "ωB97M-V in C-PCM": 110.3}}, "net_reaction": {"about": "That bond's reaction with the neutral reagent, between separate molecules in the continuum with no explicit water, each at 1 mol/L but for water, which is pure. Against eight measured equilibria, ωB97M-V's net reactions are 28 kJ/mol (109%) too favourable for the four in which HF replaces a borate's OH, and 6 (47%) off on average for the rest. Against the NBS tables (Wagman et al., J. Phys. Chem. Ref. Data 11, Suppl. 2, 1982), ωB97M-V in SMD hydrates a lone HF 14 kJ/mol (43%) too weakly, and a water 4 kJ/mol (16%) too strongly, which by itself makes the side with HF too high.", "smiles": "C[Si](C)(O[SiH3])O[SiH3] + F >> C[Si](C)(F)O[SiH3] + O[SiH3]", "free_energy_at_25_C_kJ_per_mol": {"ωB97M-V": -33.5, "PBE0-D3(BJ)": -30.7, "r²SCAN-D4": -35.9, "LC-ωPBE-D3(BJ)": -29.4, "CCSD(T)": -31.5, "ωB97M-V in C-PCM": -30.3}, "energy_without_thermal_terms_by_ωB97M-V_kJ_per_mol": -27.9}, "other_saddles_or_held_points": {"about": "These are the structures' own B3LYP-D4 energies, with no thermal terms, above the reactants' complex. None is on the paths above.", "list": [{"between": ["the reactants' complex", "an adduct"], "is_a_saddle": true, "energy_kJ_per_mol": 71.6, "changing_bonds_ang": ["Si–F 1.89", "O–H 1.16", "O–H 1.25"]}, {"between": ["intermediate 1", "an adduct"], "is_a_saddle": true, "energy_kJ_per_mol": 77.0, "changing_bonds_ang": ["O–H 1.19", "O–H 1.06", "O–H 1.21", "O–H 1.41"]}]}, "starts_in_the_search": 10156, "series": ["Si–OSiH₃, with OSiH₃ or CH₃ on the centre, in which what changes is the number of CH₃ groups on the centre", "Si(OSiH₃)(CH₃)₂–OSiH₃ with each etchant"], "structures_ang": {"the separate cluster": ["C -1.572 1.628 0.412", "Si -0.654 0.031 0.231", "C -1.641 -1.465 0.690", "O -0.152 -0.156 -1.334", "Si 0.835 0.438 -2.504", "O 0.704 0.120 1.170", "Si 2.152 -0.590 1.481", "H -1.893 1.777 1.455", "H -0.937 2.481 0.121", "H -2.470 1.632 -0.228", "H -1.970 -1.404 1.740", "H -1.042 -2.383 0.568", "H -2.537 -1.551 0.054", "H 1.869 1.322 -1.912", "H 0.035 1.211 -3.486", "H 1.493 -0.697 -3.194", "H 2.874 -0.858 0.212", "H 1.954 -1.871 2.204", "H 2.950 0.334 2.321"], "the reactants' complex": ["C 2.196 1.682 -0.278", "Si 1.247 1.080 1.184", "C 2.026 1.463 2.816", "O -0.290 1.693 1.121", "Si -1.620 1.778 2.110", "O 1.035 -0.580 1.063", "Si 1.989 -1.921 1.317", "F 1.647 -1.332 -2.356", "O -1.674 -2.868 -1.610", "P -1.678 -1.347 -1.267", "O -3.145 -0.937 -1.542", "O -1.468 -1.176 0.287", "O -0.646 -0.560 -2.030", "O -1.040 2.193 -1.624", "O -3.652 1.541 -1.563", "O 0.656 -3.902 -1.965", "H 2.296 2.779 -0.250", "H 3.207 1.244 -0.276", "H 1.699 1.399 -1.218", "H 3.029 1.009 2.887", "H 2.137 2.552 2.941", "H 1.416 1.077 3.650", "H -1.666 0.594 2.999", "H -1.535 3.008 2.932", "H -2.822 1.829 1.254", "H 1.211 -3.095 0.872", "H 3.243 -1.798 0.539", "H 2.309 -2.033 2.759", "H -0.764 2.219 -0.687", "H -0.753 -3.306 -1.724", "H 0.717 -0.989 -2.214", "H -0.534 -0.975 0.567", "H -0.800 1.280 -1.895", "H -2.729 1.918 -1.597", "H -3.374 0.080 -1.544", "H -4.070 1.797 -2.400", "H 0.995 -4.294 -1.145", "H 1.206 -3.104 -2.112"], "saddle 1": ["C -1.346 0.501 -1.078", "Si 0.490 0.770 -0.933", "C 1.490 1.466 -2.341", "O 1.343 -0.135 0.223", "Si 2.465 -1.351 0.045", "O 0.431 2.194 0.101", "Si 1.557 3.356 0.441", "F 0.633 -1.114 -1.966", "O -1.269 1.863 2.030", "P -0.922 0.569 2.849", "O -1.771 -0.601 2.524", "O 0.623 0.327 2.698", "O -1.131 0.947 4.367", "O -3.291 -2.348 -2.097", "O -0.970 -2.881 1.311", "O -0.868 -2.866 -1.257", "H -1.683 -0.261 -0.360", "H -1.608 0.148 -2.086", "H -1.896 1.430 -0.873", "H 1.516 0.803 -3.214", "H 2.529 1.650 -2.020", "H 1.063 2.436 -2.646", "H 3.278 -1.295 1.285", "H 1.849 -2.692 -0.034", "H 3.347 -1.102 -1.116", "H 2.907 2.758 0.585", "H 1.595 4.376 -0.636", "H 1.162 4.002 1.715", "H -0.679 1.754 4.672", "H -0.650 2.057 1.246", "H -0.109 -3.115 1.688", "H 0.942 0.156 1.755", "H -3.515 -2.769 -2.943", "H -3.370 -1.395 -2.263", "H -0.905 -2.847 -0.233", "H -1.226 -2.027 1.745", "H -1.797 -2.669 -1.601", "H -0.216 -2.092 -1.579"], "intermediate 1": ["C -1.709 0.660 -1.523", "Si 0.160 0.733 -1.494", "C 1.148 1.635 -2.804", "O 1.027 -0.148 -0.294", "Si 2.199 -1.305 -0.530", "O 0.169 2.170 -0.317", "Si 1.388 3.217 0.059", "F 0.229 -0.828 -2.465", "O -1.461 1.891 1.554", "P -1.301 0.546 2.315", "O -2.308 -0.490 1.954", "O 0.191 0.073 2.141", "O -1.455 0.859 3.855", "O 0.607 -2.792 2.360", "O -1.570 -2.739 0.974", "O -1.229 -2.835 -1.548", "H -2.071 -0.071 -0.784", "H -2.058 0.322 -2.511", "H -2.172 1.630 -1.294", "H 1.123 1.115 -3.771", "H 2.206 1.718 -2.500", "H 0.767 2.658 -2.945", "H 3.017 -1.310 0.706", "H 1.630 -2.655 -0.730", "H 3.058 -0.941 -1.680", "H 1.451 4.337 -0.913", "H 1.116 3.771 1.409", "H 2.705 2.532 0.073", "H -0.903 1.585 4.195", "H -0.805 2.047 0.742", "H -1.913 -1.831 1.290", "H 0.536 0.015 1.182", "H 0.498 -3.255 3.206", "H 0.614 -1.841 2.584", "H -1.413 -2.731 -0.049", "H -0.685 -2.862 1.468", "H -2.090 -2.792 -1.993", "H -0.699 -2.087 -1.923"], "saddle 2": ["C -1.712 0.647 -1.514", "Si 0.156 0.699 -1.517", "C 1.127 1.657 -2.795", "O 1.030 -0.153 -0.311", "Si 2.227 -1.288 -0.527", "O 0.161 2.173 -0.295", "Si 1.398 3.213 0.071", "F 0.229 -0.824 -2.491", "O -1.426 1.871 1.510", "P -1.305 0.556 2.300", "O -2.320 -0.485 1.964", "O 0.184 0.037 2.151", "O -1.453 0.883 3.843", "O 0.585 -2.803 2.362", "O -1.596 -2.729 0.985", "O -1.228 -2.849 -1.541", "H -2.071 -0.081 -0.770", "H -2.074 0.311 -2.497", "H -2.163 1.621 -1.282", "H 1.111 1.158 -3.774", "H 2.183 1.752 -2.491", "H 0.725 2.675 -2.914", "H 3.026 -1.279 0.721", "H 1.679 -2.645 -0.738", "H 3.092 -0.909 -1.668", "H 1.440 4.340 -0.893", "H 1.150 3.746 1.433", "H 2.705 2.512 0.045", "H -0.899 1.614 4.169", "H -0.700 2.040 0.650", "H -1.929 -1.813 1.304", "H 0.532 -0.005 1.201", "H 0.484 -3.266 3.208", "H 0.585 -1.850 2.582", "H -1.432 -2.722 -0.033", "H -0.714 -2.866 1.480", "H -2.083 -2.828 -1.999", "H -0.702 -2.109 -1.929"], "the products' complex": ["C -0.452 0.878 -2.687", "Si -1.210 1.318 -1.068", "C -2.438 2.692 -1.065", "O 0.006 1.630 0.022", "Si 0.265 2.610 1.351", "O -0.486 -0.560 2.378", "Si -2.107 -0.541 2.703", "F -1.970 -0.013 -0.506", "O 0.695 -1.722 0.296", "P 2.123 -1.342 0.060", "O 2.876 -2.204 -0.993", "O 3.035 -1.484 1.318", "O 2.228 0.152 -0.452", "O 2.002 -0.484 3.450", "O 1.576 -2.543 -3.169", "O -0.762 -2.692 -1.812", "H 0.074 1.749 -3.108", "H 0.271 0.057 -2.573", "H -1.230 0.563 -3.401", "H -1.962 3.632 -1.387", "H -3.265 2.468 -1.758", "H -2.862 2.842 -0.058", "H -0.906 2.575 2.252", "H 0.483 3.997 0.876", "H 1.477 2.109 2.028", "H -2.772 -1.726 2.108", "H -2.757 0.691 2.197", "H -2.243 -0.574 4.179", "H 2.276 0.441 3.553", "H -0.141 -0.972 1.541", "H 1.045 -0.443 3.198", "H 2.655 -1.071 2.181", "H 1.780 -3.389 -3.596", "H 2.385 -2.346 -1.890", "H 0.652 -2.636 -2.812", "H 1.415 0.699 -0.295", "H -1.435 -2.037 -2.048", "H -0.321 -2.323 -1.010"], "saddle 3": ["C -1.857 0.188 -1.046", "Si 0.001 0.238 -1.250", "C 0.796 0.753 -2.857", "O 1.040 0.084 0.096", "Si 2.359 -0.915 0.264", "O 0.131 -1.550 -1.499", "Si 0.320 -2.557 -2.780", "F -0.076 2.098 -0.682", "O -2.197 0.988 2.461", "P -1.026 0.178 2.957", "O -1.062 -1.305 2.633", "O 0.336 0.822 2.488", "O -1.000 0.348 4.535", "O -1.787 2.881 0.957", "O -0.996 -2.621 0.619", "O 2.115 3.137 0.577", "H -2.121 -0.105 -0.019", "H -2.286 -0.567 -1.722", "H -2.332 1.158 -1.248", "H 0.238 0.326 -3.707", "H 1.826 0.364 -2.916", "H 0.829 1.843 -2.986", "H 3.223 -0.276 1.284", "H 1.974 -2.261 0.743", "H 3.098 -1.025 -1.013", "H 0.125 -3.948 -2.300", "H -0.676 -2.273 -3.846", "H 1.679 -2.438 -3.367", "H -0.340 -0.197 4.998", "H -1.971 2.053 1.641", "H -1.006 -1.915 1.563", "H 0.587 0.621 1.532", "H -1.079 2.581 0.280", "H -1.412 3.621 1.467", "H -0.539 -2.218 -0.191", "H -0.501 -3.426 0.848", "H 2.232 2.591 1.369", "H 1.355 2.724 0.115"]}, "run_times": ["search by a learned potential (OrbMol-v2) plus a model of solvation (38 atoms): 1,580 s on 32 vCPUs (AMD EPYC).", "convergence of saddles, with the descents to their ends, by B3LYP-D4 in C-PCM water, in PySCF, 6 runs (38 atoms): 1,514 to 5,952 s each on 16 vCPUs (AMD EPYC, Intel Xeon).", "relaxation of the lowest candidates by B3LYP-D4 in C-PCM water, in PySCF, 4 runs (38 atoms): 484 to 1,201 s each on 16 vCPUs (AMD EPYC, Intel Xeon).", "vibrations by B3LYP-D4 in C-PCM water, in PySCF, 12 runs (38 atoms): 790 to 1,613 s each on 32 vCPUs (AMD EPYC, Intel Xeon).", "def2-TZVPD single points in PySCF, in four functionals in SMD water, and in ωB97M-V also in C-PCM and a vacuum, 8 runs (38 atoms): 1,554 to 1,887 s each on 8 vCPUs (AMD EPYC, Intel Xeon).", "search by a learned potential (OrbMol-v2) plus a model of solvation, 3 runs (15 to 19 atoms): 131 to 689 s each on 16 vCPUs (AMD EPYC, Intel Xeon).", "relaxation of the lowest candidates by B3LYP-D4 in C-PCM water, in PySCF, 2 runs (19 atoms): 190 to 320 s each on 8 vCPUs (AMD EPYC, Intel Xeon).", "vibrations by B3LYP-D4 in C-PCM water, in PySCF, 3 runs (15 to 19 atoms): 158 to 299 s each on 16 vCPUs (AMD EPYC, Intel Xeon).", "search by a learned potential (OrbMol-v2) plus a model of solvation, 2 runs (2 to 6 atoms): 11 to 18 s each on 4 vCPUs (AMD EPYC).", "relaxation of the lowest candidates by B3LYP-D4 in C-PCM water, in PySCF, 3 runs (2 to 15 atoms): 12 to 198 s each on 4 vCPUs (AMD EPYC).", "vibrations by B3LYP-D4 in C-PCM water, in PySCF, 2 runs (2 to 6 atoms): 7 to 21 s each on 4 vCPUs (AMD EPYC).", "def2-TZVPD single points in PySCF, in four functionals in SMD water, and in ωB97M-V also in C-PCM and a vacuum, 5 runs (2 to 19 atoms): 11 to 360 s each on 4 vCPUs (AMD EPYC)."]}